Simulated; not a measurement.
{"material": "A free film of polar orthorhombic (Pca2₁) ZrO2 with (011) faces, 8 layers of cations thick, at its crystal's own lattice, with 1 × (F⁻ added on the polarisation's positive face and H⁺ added on its negative one) in the cell", "series": ["A free film of polar orthorhombic (Pca2₁) ZrO2 with (011) faces, 8 layers of cations thick, at its crystal's own lattice. What changes is what cancels the polarisation's bound charge.", "A free film of a compound in the phase polar orthorhombic (Pca2₁) with (011) faces, 8 layers of cations thick, at its crystal's own lattice, with 1 × (F⁻ added on the polarisation's positive face and H⁺ added on its negative one) in the cell. What changes is the compound."], "method": "Plane-wave PAW DFT in VASP 6.6.1, with static nuclei and a 600 eV cutoff, on a neutral periodic film of Zr16O32HF with 14 Å of vacuum and a dipole correction. It was cut from the crystal's r²SCAN+rVV10 structure (indexed on a cell of 5.273, 5.062 and 5.085 Å at 90.0°, 90.0° and 90.0°), with a face of 5.273 × 7.175 Å at 90.0°. Energies are on a 2×1 k-mesh that is shifted off Γ. Levels are on a 2×2 one with Γ, which can miss a band's edge, and so are HSE06's energies, as differences from r²SCAN+rVV10's. One-shot HSE06 is HSE06's energy and levels on r²SCAN+rVV10's orbitals, without self-consistency. There is no vibrational energy, substrate or electrode. The learned potential PET-MAD, with an electrostatic term of ours, relaxed 738 arrangements of a face on 1 cut of the crystal, with the inside held, and then 27 whole films. With its steps, r²SCAN+rVV10 relaxed 2 structures, and this is the lowest that keeps the phase. The others ended +0.16 eV from it. No larger cell was searched, and no other phase unless the film fell into it. Every atom was free, with no symmetry. The other functionals' values are single points on that structure and on its crystal's. By our own marks, a film keeps its phase if at most a twentieth of its middle layers' bonds break, as few are new, and as vectors they lie within 0.35 Å of the crystal's on average. A bond that moves by over 1.2 Å counts as broken.", "known_errors": ["We have no measured energy for this sort of ending.", "The crystals' ionisation energies in HSE06, one-shot or self-consistent, against 9 from photoemission on oxides and GaN: 7% off on average (our mark is 10%), and 3 are too large in size; the changes between them are 71% off (mark 50%), and 24 of 27 go the right way. This missed our marks.", "A search with twice the effort, from another seed, found a lower form, by over 0.02 J/m², in 3 of 34 films with an ending or moved ions that keep their phase. The largest gain was 0.09 J/m², or 8% of their mean surface energy.", "The records give the forms so found, but a film with no such start may have missed as much.", "With hydrogen on the faces, the levels depend on which of several nearly tied arrangements is lowest. In 33 of our first 94 watered films with several forms, those within 0.1 eV of each other differed by over 0.5 eV in the vacuum's step, and by up to 1.9 eV, or 30% of an ionisation energy.", "In PBEsol, Quantum ESPRESSO's energies for each area differ from VASP's by 1.1% on average, in 82 of our bare films.", "On average over the 319 of our bare ZrO2 films that had both, one-shot HSE06 differs from self-consistent HSE06 by 0.2% in the energy for each area, +0.05 eV (+0.6%) in the ionisation energy and +0.12 eV (+2.4%) in the gap."], "doubts": ["Some of these results are doubtful; see the notes after them."], "thickness_at_the_crystal's_density_nm": 1.43, "r²SCAN+rVV10_phase": "Of the 81 bonds that its middle has as cut, it has broken 0, and it has made 1 new. As vectors they lie 0.11 Å from the crystal's. The coordination there is 6.7. So it keeps its phase.", "energies": {"about": "The film's energy over that of its crystal and the gases, for the area of its two faces, so it's their mean. The cell takes up 1 HF, as free molecules at 0 K.", "surface_energy_J_per_m2": {"r²SCAN+rVV10": 1.213, "r²SCAN": 0.996, "PBEsol": 0.927, "LDA": 1.095, "one-shot HSE06": 0.92, "HSE06": 0.918, "spread_as_percent_of_the_main_value": 24}, "the_compound's_usual_phase": "monoclinic (P2₁/c)", "the_film's_energy_over_that_phase's_crystal_and_the_gases_meV_per_cation": {"r²SCAN+rVV10": 392.9, "r²SCAN": 343.9, "PBEsol": 325.9, "LDA": 363.4, "one-shot HSE06": 334.0, "HSE06": 333.6}, "its_own_crystal's_part_of_that_meV_per_cation": {"r²SCAN+rVV10": 34.8, "r²SCAN": 50.0, "PBEsol": 52.3, "LDA": 40.1, "one-shot HSE06": 62.4, "HSE06": 62.7}, "energy_of_the_change_from_the_bare_film_eV": {"for": "each pair of charges", "r²SCAN+rVV10": -3.418, "r²SCAN": -3.279, "PBEsol": -3.053, "LDA": -3.337, "one-shot HSE06": -3.056, "HSE06": -3.059, "methods_agree_on_the_sign": "yes"}}, "r²SCAN+rVV10_stress": {"about": "The film's stress beyond its crystal's, as the mean of its two faces. It's positive where a face would shrink, and x is along the cell's first axis.", "surface_stress_N_per_m": {"xx": -0.14, "yy": 3.7, "xy": 0.08}}, "r²SCAN+rVV10_polarisation": {"the_crystal's_bound_charge_by_formal_charges": "0.91 e on each face of the cell (39 μC/cm²), positive on the bottom", "opposite_charge_of_the_moved_ions_e": 1, "cations'_mean_shift_against_the_anions_along_x_y_and_the_normal_A": {"in_the_crystal": [0.0, 0.205, -0.204], "in_the_film's_middle": [0.004, 0.219, -0.213]}, "about_that_shift": "The film's is the crystal's, plus the mean change in each middle cation's offset from the centre of the 8 anions that are its nearest in the unstrained crystal.", "that_shift_in_the_middle_along_the_crystal's_as_percent_of_it": 106}, "levels_eV": {"the_top's_vacuum_over_the_bottom's": {"r²SCAN+rVV10": -2.37, "r²SCAN": -2.39, "PBEsol": -2.23, "LDA": -2.23, "HSE06": -2.57}, "about_the_edges": "Against the vacuum beside each face. The film's own edges are its last filled and first empty levels, wherever in the film they lie. The crystal's edges are those of the bulk, placed by the mean potential at the middle layers' cations, so they leave out surface states and confinement.", "the_film's_own_edges": {"r²SCAN+rVV10": {"top": {"ionisation_energy": 5.79, "electron_affinity": 1.96}, "bottom": {"ionisation_energy": 8.17, "electron_affinity": 4.34}, "gap": 3.83}, "one-shot HSE06": {"top": {"ionisation_energy": 6.53, "electron_affinity": 1.52}, "bottom": {"ionisation_energy": 8.91, "electron_affinity": 3.9}, "gap": 5.01}, "HSE06": {"top": {"ionisation_energy": 6.37, "electron_affinity": 1.57}, "bottom": {"ionisation_energy": 8.94, "electron_affinity": 4.14}, "gap": 4.8}}, "the_crystal's_edges": {"r²SCAN+rVV10": {"top": {"ionisation_energy": 6.11, "electron_affinity": 1.73}, "bottom": {"ionisation_energy": 8.49, "electron_affinity": 4.11}, "gap": 4.38}, "one-shot HSE06": {"top": {"ionisation_energy": 6.86, "electron_affinity": 1.25}, "bottom": {"ionisation_energy": 9.24, "electron_affinity": 3.63}, "gap": 5.61}, "HSE06": {"top": {"ionisation_energy": 6.77, "electron_affinity": 1.26}, "bottom": {"ionisation_energy": 9.34, "electron_affinity": 3.83}, "gap": 5.5}}, "change_in_the_crystal's_ionisation_energy_from_the_bare_film_as_the_faces'_mean": {"r²SCAN+rVV10": 1.11, "one-shot HSE06": 1.11, "HSE06": 1.16, "methods_agree_on_the_sign": "yes"}}, "r²SCAN+rVV10_structure": {"about": "Coordinations are Hoppe's effective ones, with their weighted bond lengths. An anion's charge is Bader's, with its hydrogens'. A face's anions are those down to 1.2 Å under its outer layer of cations.", "space_group_within_0.05_A": "P1", "its_cut_leaves_two_like_faces": false, "the_crystal": {"coordination": 6.8, "bond_A": 2.148, "bader_charge_e": 2.68, "anions": ["4 O on 3 cations at 2.12 Å, -1.33 e", "4 O on 4 cations at 2.19 Å, -1.35 e"]}, "layers_of_cations_from_the_top": {"coordination": [5.3, 6.8, 6.7, 6.7, 6.7, 6.8, 6.5, 5.5], "bond_A": [2.095, 2.154, 2.145, 2.147, 2.148, 2.151, 2.142, 2.084], "bader_charge_e": [2.62, 2.69, 2.68, 2.68, 2.67, 2.68, 2.66, 2.65]}, "spacings_between_them_A": [1.619, 1.881, 1.75, 1.842, 1.735, 1.987, 1.4], "their_changes_from_the_crystal's_percent": [-9.7, 4.9, -2.5, 2.7, -3.3, 10.8, -22.0], "each_face's_anions_and_any_foreign_ones_inside": {"top": ["1 O on 2 cations at 2.07 Å, -1.31 e", "3 O on 3 cations at 2.13 Å, -1.32 e", "1 OH on 2 cations at 2.22 Å, -0.72 e"], "bottom": ["1 F on 1 cation at 1.91 Å, -0.70 e", "1 O on 2 cations at 1.99 Å, -1.25 e", "3 O on 3 cations at 2.11 Å, -1.30 e"]}, "cell_A": [[5.273, 0.0, 0.0], [0.0, 7.175, 0.0], [0.0, 0.0, 29.1]], "fractional_positions": {"H": "0.0110 0.9065 0.7597", "O": "0.3939 0.9723 0.7576; 0.2702 0.4982 0.7412; 0.8730 0.8830 0.7384; 0.7363 0.4561 0.7319; 0.1285 0.2111 0.6944; 0.2259 0.7508 0.6785; 0.6319 0.1427 0.6767; 0.7227 0.7183 0.6688; 0.3582 0.4640 0.6345; 0.8600 0.3985 0.6184; 0.2626 0.0031 0.6167; 0.7618 0.9637 0.6060; 0.1252 0.7161 0.5725; 0.2276 0.2552 0.5547; 0.6268 0.6443 0.5547; 0.7294 0.2181 0.5456; 0.3696 0.9638 0.5126; 0.2679 0.5087 0.4929; 0.8695 0.8946 0.4924; 0.7617 0.4690 0.4844; 0.1264 0.2165 0.4514; 0.6171 0.1337 0.4319; 0.2372 0.7617 0.4300; 0.7358 0.7177 0.4204; 0.8487 0.3772 0.3794; 0.3109 0.4722 0.3771; 0.2515 0.0194 0.3675; 0.7529 0.9725 0.3564; 0.6757 0.6193 0.3171; 0.1664 0.7376 0.3160; 0.2515 0.2537 0.3020; 0.7661 0.2419 0.2995", "Zr": "0.4536 0.2335 0.7317; 0.5117 0.7191 0.7295; 0.0111 0.4914 0.6815; 0.9645 0.9722 0.6684; 0.4606 0.7387 0.6122; 0.5240 0.2313 0.6084; 0.0263 0.9951 0.5509; 0.9635 0.4772 0.5495; 0.4672 0.2406 0.4895; 0.5311 0.7332 0.4843; 0.0303 0.5048 0.4328; 0.9612 0.9878 0.4218; 0.4671 0.7502 0.3627; 0.5248 0.2331 0.3553; 0.0023 0.4751 0.3190; 0.0213 0.0208 0.3028", "F": "0.9911 0.9423 0.2403"}}, "notes_on_the_results": {"doubts": ["The bare film that its change counts from is only metastable, 0.37 J/m² over one that has left the phase, in r²SCAN+rVV10."]}, "run_times": ["a crystal's r²SCAN+rVV10 relaxation in VASP, with steps from PET-MAD, 2 runs (12 atoms): 274 to 1,361 s each on 16 vCPUs (AMD EPYC).", "a search of the faces with the learned potential PET-MAD, 5 runs (48 to 50 atoms): 283 to 657 s each on 16 vCPUs (AMD EPYC).", "a film's r²SCAN+rVV10 relaxation in VASP, with steps from PET-MAD, 8 runs (48 to 50 atoms): 471 to 2,291 s each on 16 vCPUs (AMD EPYC, Intel Xeon).", "relaxations with the learned potential PET-MAD, 2 runs (48 to 50 atoms): 32 to 53 s each on 8 vCPUs (Intel Xeon).", "a film's single points in VASP, in r²SCAN+rVV10, r²SCAN, PBEsol and the LDA, with Bader's charges by critic2, 2 runs (48 to 50 atoms): 622 to 1,168 s each on 16 vCPUs (Intel Xeon).", "a film's one-shot HSE06 single point in VASP, after one in r²SCAN+rVV10, 2 runs (48 to 50 atoms): 748 to 918 s each on 16 vCPUs (AMD EPYC).", "a film's HSE06 single point in VASP, after one in r²SCAN+rVV10, 2 runs (48 to 50 atoms): 6,086 to 9,066 s each on 32 vCPUs (AMD EPYC).", "a crystal's single points in VASP, in r²SCAN+rVV10, r²SCAN, PBEsol and the LDA, with Bader's charges by critic2 (12 atoms): 174 s on 8 vCPUs (AMD EPYC).", "a crystal's one-shot HSE06 single point in VASP, after one in r²SCAN+rVV10, 3 runs (12 atoms): 171 to 197 s each on 8 vCPUs (AMD EPYC).", "a crystal's HSE06 single point in VASP, after one in r²SCAN+rVV10, 3 runs (12 atoms): 850 to 1,197 s each on 32 vCPUs (AMD EPYC).", "a crystal's single points in VASP, in r²SCAN+rVV10, r²SCAN, PBEsol and the LDA, with Bader's charges by critic2, 2 runs (12 atoms): 179 to 240 s each on 16 vCPUs (AMD EPYC).", "a molecule's r²SCAN+rVV10 relaxation in VASP, and its single points in the other functionals (2 atoms): 496 s on 16 vCPUs (AMD EPYC)."]}